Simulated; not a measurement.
{"formula": "CdSc2S4", "space_group": "Fd-3m", "property": "phonon spectrum", "method": {"name": "harmonic phonons by finite displacements in r²SCAN", "program": "The DFT code for the forces and phonopy 4.13 for the interpolation, with our own scripts for the force constants and sums", "known_error": "In our tests of r²SCAN on insulators without moments, the highest optical frequency at Γ, without any longitudinal shift, was typically 1.3% from the measured one (91 crystals) and the entropy at 298 K 1.2% (62), with nine in ten within about 6 and 4%, but one soft polar mode was 30% too low."}, "notes": ["The force constants are from frozen waves at 3 distinct wavevectors, on a superlattice that is at least 15 Å across.", "The LO–TO splitting is from Born charges and ε∞ found by perturbation theory with r²SCAN.", "The optical frequencies at Γ are without the shift of the longitudinal modes.", "The sums over the modes are given whether or not the crystal survives to each temperature, and leave out anharmonicity and thermal expansion.", "An instability between the calculated wavevectors could be missed, as could a weak one to a uniform strain.", "The Debye temperature is that of a Debye spectrum with the same mean frequency, and can lie far from the usual one, which rests on the sound waves.", "The dispersion's lines are in the reciprocal axes of the conventional cell, and run from Γ up to the wave that doubles the primitive cell. A point with * is interpolated, which is least sure for the lowest branches, and can make a real mode imaginary. At ζ = 0 the longitudinal modes have their shift for that direction.", "The remaining notes are on the crystal's structure and ground state.", "The gap in r²SCAN is typically 20 to 30% too narrow, by our tests."], "structure": {"origin_choice": 2, "cell": {"a": 10.774}, "sites": [["Cd", "8a", 0.125, 0.125, 0.125], ["Sc", "16d", 0.5, 0.5, 0.5], ["S", "32e", 0.2603, 0.2603, 0.2603]], "relaxed_in": "r²SCAN", "starting_structure": "a calculated one from the Materials Project"}, "values": {"has_imaginary_modes": false, "highest_frequency_cm-1": 391, "optical_frequencies_at_gamma_cm-1": [87, 87, 87, 94, 94, 94, 96, 96, 96, 147, 147, 201, 201, 201, 212, 212, 230, 230, 230, 235, 235, 235, 239, 239, 239, 257, 257, 257, 260, 260, 284, 312, 312, 312, 337, 337, 337, 361, 370], "highest_longitudinal_frequency_at_gamma_cm-1": 389, "frequencies_at_zone_boundary_cm-1": {"L": [52, 52, 66, 66, 82, 87, 93, 93, 98, 131, 131, 153, 153, 164, 167, 199, 199, 208, 211, 211, 230, 234, 234, 239, 239, 242, 242, 250, 254, 254, 275, 275, 295, 308, 308, 310, 318, 318, 337, 351, 353, 391], "X": [64, 64, 69, 69, 87, 87, 96, 96, 125, 125, 152, 152, 156, 156, 168, 168, 207, 207, 212, 212, 231, 231, 235, 235, 244, 244, 249, 249, 250, 250, 284, 284, 306, 306, 315, 315, 322, 322, 344, 344, 350, 350]}, "dispersion_cm-1": {"(ζ, 0, 0)": {"ζ = 0": [0, 0, 0, 87, 87, 89, 94, 94, 94, 96, 96, 96, 147, 147, 201, 201, 201, 212, 212, 229, 229, 235, 235, 235, 236, 239, 239, 257, 257, 257, 260, 260, 285, 298, 312, 312, 312, 337, 337, 361, 370, 389], "ζ = 1/2*": [46, 46, 76, 77, 77, 85, 95, 95, 99, 105, 120, 120, 140, 160, 194, 194, 204, 210, 215, 231, 231, 234, 234, 234, 241, 242, 244, 244, 255, 257, 268, 268, 290, 305, 308, 308, 328, 332, 332, 356, 360, 377], "ζ = 1": [64, 64, 69, 69, 87, 87, 96, 96, 125, 125, 152, 152, 156, 156, 168, 168, 207, 207, 212, 212, 231, 231, 235, 235, 244, 244, 249, 249, 250, 250, 284, 284, 306, 306, 315, 315, 322, 322, 344, 344, 350, 350]}, "(ζ, ζ, 0)": {"ζ = 0": [0, 0, 0, 87, 87, 89, 94, 94, 94, 96, 96, 96, 147, 147, 201, 201, 201, 212, 212, 229, 229, 235, 235, 235, 236, 239, 239, 257, 257, 257, 260, 260, 285, 298, 312, 312, 312, 337, 337, 361, 370, 389], "ζ = 1/2*": [46, 63, 70, 78, 81, 84, 92, 101, 109, 115, 122, 139, 150, 162, 189, 193, 202, 210, 211, 217, 221, 233, 234, 239, 242, 245, 245, 247, 253, 253, 275, 276, 298, 298, 309, 316, 321, 322, 335, 352, 354, 380], "ζ = 1": [64, 64, 69, 69, 87, 87, 96, 96, 125, 125, 152, 152, 156, 156, 168, 168, 207, 207, 212, 212, 231, 231, 235, 235, 244, 244, 249, 249, 250, 250, 284, 284, 306, 306, 315, 315, 322, 322, 344, 344, 350, 350]}, "(ζ, ζ, ζ)": {"ζ = 0": [0, 0, 0, 87, 87, 89, 94, 94, 94, 96, 96, 96, 147, 147, 201, 201, 201, 212, 212, 229, 229, 235, 235, 235, 236, 239, 239, 257, 257, 257, 260, 260, 285, 298, 312, 312, 312, 337, 337, 361, 370, 389], "ζ = 1/4*": [33, 33, 73, 78, 78, 91, 92, 92, 92, 106, 115, 115, 151, 151, 200, 200, 204, 212, 212, 218, 233, 233, 233, 237, 237, 241, 241, 253, 257, 257, 264, 264, 285, 302, 310, 310, 328, 329, 329, 358, 362, 390], "ζ = 1/2": [52, 52, 66, 66, 82, 87, 93, 93, 98, 131, 131, 153, 153, 164, 167, 199, 199, 208, 211, 211, 230, 234, 234, 239, 239, 242, 242, 250, 254, 254, 275, 275, 295, 308, 308, 310, 318, 318, 337, 351, 353, 391]}}, "density_of_states": {"bin_width_cm-1": 20, "percent_of_modes": [0, 1, 2, 7, 9, 4, 4, 5, 3, 4, 8, 11, 13, 3, 4, 9, 5, 5, 2, 1]}, "mean_frequency_cm-1": 211, "mean_frequency_by_element_cm-1": {"Cd": 102, "Sc": 206, "S": 241}, "debye_temperature_of_the_mean_frequency_K": 406, "widest_gap_cm-1": 0, "zero_point_energy_meV_per_atom": 39.3, "vibrational_free_energy_meV_per_atom": {"50 K": 39, "100 K": 36, "200 K": 21, "298 K": -4, "600 K": -123, "1000 K": -339}, "vibrational_entropy_J_per_K_mol_atoms": {"50 K": 2.6, "100 K": 8.6, "200 K": 20.2, "298 K": 28.8, "600 K": 45.3, "1000 K": 57.9}, "isochoric_heat_capacity_J_per_K_mol_atoms": {"50 K": 5.1, "100 K": 12.7, "200 K": 20.2, "298 K": 22.6, "600 K": 24.3, "1000 K": 24.7}, "isochoric_specific_heat_at_298_K_J_per_g_K": 0.479, "mean_on_site_force_constant_N_per_m": {"Cd": 93, "Sc": 132, "S": 122}, "rms_displacement_along_one_axis_at_298_K_Å": {"Cd": 0.105, "Sc": 0.097, "S": 0.094}, "rms_displacement_along_one_axis_at_0_K_Å": {"Cd": 0.043, "Sc": 0.048, "S": 0.051}}, "ground_state": {"method": "r²SCAN", "program": "dft", "energy_above_hull_meV_per_atom": 0, "magnetic_order": "none"}, "notes_on_the_results": {"notes": ["The zone's boundary is listed only where a wave doubles the cell. The softest mode there has 37% of its kinetic energy on Cd, 35% on S and 28% on Sc, and moves the atoms mostly across the wavevector.", "The spectrum has no gap wider than 6 cm⁻¹."]}, "run_times": {"this_property": ["r²SCAN single point, 5 runs (14 atoms, 4×4×4 k-mesh): 10 to 28 s each on 4 vCPUs (AMD EPYC), summing to 2.0 min.", "r²SCAN single point, 10 runs (28 atoms, 32 k-points): 17 to 23 s each on 16 vCPUs (AMD EPYC), summing to 3.3 min.", "r²SCAN DFPT permittivity and Born charges with their ground state (14 atoms, 4×4×4 k-mesh, further k-points of its own for the field's response): 19 s on 16 vCPUs (Intel Xeon).", "phonopy, phonon spectrum and thermal properties from given force constants (14 atoms): 3 s on 4 vCPUs (AMD EPYC).", "phonopy, phonon density of states from given force constants (14 atoms): 2 s on 4 vCPUs (AMD EPYC).", "phonopy, phonon dispersion from given force constants (14 atoms): 2 s on 4 vCPUs (AMD EPYC).", "Together these used 67 vCPU-minutes."]}}